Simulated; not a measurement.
{"formula": "Y2Pt4In3Sn", "space_group": "P-4m2", "property": "Mössbauer parameters", "of": {"nucleus": "119Sn"}, "method": {"name": "r²SCAN", "program": "dft", "known_error": "In our tests its isomer shifts missed 27 measured ones by 0.12 mm/s on average, and its splittings were typically a quarter off, and too large for tin(II)."}, "notes": ["The parameters are for atoms at rest. Velocities are for the γ ray of 23.87 keV. The splitting has the sign of eQVzz, for the excited level's tabulated quadrupole moment Q of −132 mb (Stone, IAEA, INDC(NDS)-0833, 2021).", "The isomer shift is against CaSnO₃ or SnO₂, from the density at the nucleus by a straight line that is fitted to the measured shifts of 27 sites. How well it ranks similar crystals hasn't been tested.", "Spin–orbit coupling is left out, which can move the gradients at and beside Pt, In and Sn. In our tests it moved some heavy elements' by next to nothing, and Bi's in Bi₂Se₃ by over half."], "caution": "The crystal's structure or ground state is in some doubt; see the notes after the results.", "structure": {"cell": {"a": 4.23, "c": 11.953}, "sites": [["Y", "2g", 0, 0.5, 0.2623], ["Pt", "1a", 0, 0, 0], ["Pt", "1b", 0.5, 0.5, 0], ["Pt", "2g", 0, 0.5, 0.6474], ["In", "1c", 0.5, 0.5, 0.5], ["In", "2g", 0, 0.5, 0.8646], ["Sn", "1d", 0, 0, 0.5]], "relaxed_in": "r²SCAN", "starting_structure": "a guess, made by putting other elements into a known structure and scaling its cell"}, "values": {"sites": {"Sn": {"isomer_shift_mm_per_s": 1.57, "quadrupole_splitting_mm_per_s": 0.47, "Vzz_1e21_V_per_m2": -5.66, "asymmetry": 0, "Vzz_axis": "along c"}}}, "ground_state": {"method": "r²SCAN", "program": "dft", "energy_above_hull_meV_per_atom": 176, "magnetic_order": "none"}, "notes_on_the_results": {"notes": ["By Löwdin's projections, Sn's valence shell holds 1.27 s and 2.86 p electrons, of which the p orbital along the axis of Vzz holds 1.05 electrons, and the two across it 0.90 each on average. These counts move charge from anions to cations, so they compare only between sites with like neighbours, and to about 0.03 electron. In our tests an imbalance of under 0.2 electron followed the gradient poorly. In a few test crystals an s electron was worth about +3.6 mm/s of shift, and a p electron −0.4.", "The remaining notes are on the crystal's structure and ground state.", "The crystal's relaxation moved far from the starting structure."]}, "run_times": {"this_property": ["r²SCAN single point with electric field gradients (10 atoms, 1,960 k-points): 31 s on 16 vCPUs (AMD EPYC).", "r²SCAN single point with electric field gradients (10 atoms, 864 k-points): 48 s on 4 vCPUs (AMD EPYC).", "r²SCAN single point (10 atoms, 432 k-points): 36 s on 4 vCPUs (AMD EPYC).", "Together these used 14 vCPU-minutes."]}}